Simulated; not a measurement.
{"film": "amorphous LaAlO₃", "guest": "Cd", "charge": "+2", "method": "Plane-wave PAW DFT in our DFT code, at Γ, in fixed periodic cells with one added atom of the guest. Many starts were proposed by a learned potential, and r²SCAN found every structure here, with a cutoff of 330 eV, coarse grids and a held total spin. Energies are single points at those structures, with a free spin and the program's search for lower electronic states, in r²SCAN, r²SCAN+rVV10 and PBEsol at 570 eV, and in HSE06 and DD-PBE0 at 510 eV. (The cutoffs are smooth, and the program's warnings quote their upper ends, 10% higher.) Another method may prefer another site, spin or path than r²SCAN's. DD-PBE0 is PBE0 with 1/ε∞ of exact exchange, here 0.29. A full shell with a wide gap was tested for a magnetic state only in r²SCAN. There is no spin–orbit coupling, and no thermal or zero-point term. A cell's highest filled and lowest empty Kohn–Sham levels are given where they lie at the guest, shifted for its images, which can put them outside the gap.", "cells": "The film is modelled by 6 periodic cells, with no surface, which were chosen from 8 for a low energy and a wide gap. First the learned potential PET-MAD-S 1.6 quenched them from the melt at a median rate of about 60 K/ps, with springs to keep hot anions from pairing. r²SCAN, in an earlier build of our DFT code, then aged each by keeping whichever of over 100 local disturbances lowered it, and r²SCAN+rVV10 relaxed it to zero stress. This record uses 2 of them.", "check_against_measurements": "This film and charge haven't been checked. In the method's main check, which it missed, singly charged ions' barriers in SiO₂ and As₂Se₃ were about a quarter too low. Six looser comparisons were from 56% too low to 31% too high, and four disputed or doubtful measurements were missed by factors of 2 to 9.", "known_errors": "Cells' barriers scatter by a median 21% of their mean. A missed chain leaves a barrier too high, and a missed site too low. Searched twice as hard from another seed, 11 barriers under 2.8 eV moved by a mean of 7% (37% at worst). Higher ones are usually too high: 11 moved by a mean of 12% (39% at worst), mostly downwards. The RPA, at r²SCAN's structures, differed from 113 full shells' barriers by a mean of 4%, and VASP's r²SCAN from 14 barriers by 1%. In cells four times as large, 9 barriers at charge +1 moved by a mean of 1.4%, and 3 other saddles weren't found again. Real films have rarer and deeper traps, and other defects, than a few small cells do.", "film_alone": {"atoms_in_a_cell": {"Al": 21, "La": 21, "O": 63}, "density_g_per_cm3": 4.99, "r²SCAN_permittivity_at_Γ_as_a_median_of_three_cells": {"static": 16.14, "optical": 3.48}, "gap_at_Γ_eV": {"r²SCAN": 4.15, "r²SCAN+rVV10": 4.06, "PBEsol": 3.61, "HSE06": 5.2, "DD-PBE0": 6.3}}, "definitions": "A cell's barrier is the highest top on the lowest chain of hops found that takes the guest from its lowest site to a site at least 10 Å away, and counts from the lowest site. The search, in r²SCAN, pulled the guest from the low sites in many directions, ran elastic bands between some of them, converged the saddles that mattered, and relaxed to both sides of each. The other methods were run only at the first site and r²SCAN's one or two highest tops, so they can miss their own highest. It's that atom's own barrier, with no field and no other defect. The charge is the whole cell's, and the barrier has no correction for its images. The film's strain energy is that of its atoms as they stand, with the guest taken away, over the untouched film. Its lasting change compares the last site with the first, each emptied and relaxed. Two of the film's atoms count as bonded up to 0.33 Å over their covalent radii's sum, unless both are Si, Ge, B or P and they share two or more N, O or C neighbours. A bond is listed as broken or made only if their distance also changes by over 0.5 Å, and a metal's contacts with metals, Si or Ge aren't listed.", "this_charge's_mean_energy_over_the_stablest_at_mid-gap_eV": {"r²SCAN": 0.0, "HSE06": 0.0}, "mean_barrier_eV": {"r²SCAN": 3.0, "r²SCAN+rVV10": 2.99, "PBEsol": 2.68, "HSE06": 2.99, "DD-PBE0": 3.04}, "methods_spread_percent_of_r²SCAN's": 12, "methods_agree_on_the_cells'_order": false, "rates": {"about": "log₁₀ of the rate a second of such a move, from each method's mean barrier, with an assumed prefactor of 10¹³ a second, no field, and the film and the charge unchanged. An error of 0.2 eV is 1.5 powers of ten at 400 °C.", "100 °C": {"r²SCAN": -27.5, "r²SCAN+rVV10": -27.4, "PBEsol": -23.2, "HSE06": -27.4, "DD-PBE0": -28.1, "r²SCAN's_slowest_and_fastest_cells": [-28.1, -26.8]}, "400 °C": {"r²SCAN": -9.5, "r²SCAN+rVV10": -9.4, "PBEsol": -7.1, "HSE06": -9.4, "DD-PBE0": -9.8, "r²SCAN's_slowest_and_fastest_cells": [-9.8, -9.1]}}, "by_cell": {"cell 1": {"search": "9 paths that a learned potential proposed, 338 pulls and 15 bands met 134 sites and 35 converged saddles, in 16,385 force calls, of which the last 4,609 gained little or nothing. It had gone on from a lower site that was found after it first ended.", "barrier_eV": {"r²SCAN": 3.04, "r²SCAN+rVV10": 3.04, "PBEsol": 2.64, "HSE06": 3.04, "DD-PBE0": 3.1}, "r²SCAN": {"lowest_site": {"film's_bonds_changed": {"broken": {"Al–O": 1, "La–O": 8}, "made": {"La–O": 12}}, "neighbours_Å": "O 2.16, O 2.19, O 2.26, O 2.27, O 2.50", "guest's_Bader_charge_e": 1.24, "cell's_moment_μB": 0, "film's_strain_energy_eV": 2.83, "atoms_within_3.6_Å_of_the_guest_xyz": "O 0.08 -1.70 -1.34; O 0.65 -0.66 1.98; O -0.26 2.01 1.01; O -2.26 -0.02 -0.25; O -0.32 1.14 -2.20; La -1.67 2.72 -0.68; Al 2.27 -1.31 2.02; La -1.92 -0.60 -2.65; Al -0.82 -3.14 -0.90; La -1.46 -1.63 2.58; La 1.89 2.50 1.62; Al 1.14 1.94 -2.73; O 1.69 2.86 -1.31"}, "highest_top": {"distance_from_the_lowest_site_Å": 3.1, "film's_bonds_changed_since_then": {"broken": {"La–O": 15}, "made": {"Al–O": 1, "La–O": 10}}, "neighbours_Å": "O 2.20, O 2.24, O 2.27, O 2.35, O 2.40", "guest's_Bader_charge_e": 1.24, "cell's_moment_μB": 0, "highest_filled_level": {"over_the_film's_valence_edge_eV": -0.31, "share_on_the_guest": 0.07}, "film's_strain_energy_eV": 6.09, "atoms_within_3.6_Å_of_the_guest_xyz": "O 0.40 0.93 -1.96; O 1.83 0.87 0.95; O -0.48 -1.43 1.70; O -2.34 0.03 -0.22; O 1.49 -1.81 -0.52; O -1.66 1.05 2.41; La 1.96 -1.20 2.20; O -1.55 -1.84 -2.13; La -2.21 2.35 -0.02; La -0.36 -3.21 -0.05; La 2.63 1.38 -1.30; O -0.06 3.21 0.45; Al -2.87 -0.88 -1.60"}, "hops": [{"top_eV": 3.04, "neighbours_at_the_top_Å": "O 2.20, O 2.24, O 2.27, O 2.35, O 2.40", "next_site_eV": 1.33, "neighbours_there_Å": "O 2.18, O 2.27, O 2.35, O 2.37, O 2.46, O 2.49", "guest_moves_Å": 3.7, "film's_largest_move_Å": 3.0, "lesser_sites_passed": 1}, {"top_eV": 2.9, "neighbours_at_the_top_Å": "O 2.04, O 2.05, O 2.41, O 2.42, La 3.05, La 3.06", "next_site_eV": 1.22, "neighbours_there_Å": "O 2.18, O 2.20, O 2.22, O 2.26, O 2.40", "guest_moves_Å": 4.3, "film's_largest_move_Å": 2.6, "lesser_sites_passed": 2}, {"top_eV": 2.42, "neighbours_at_the_top_Å": "O 2.06, O 2.15, O 2.26, La 2.94", "next_site_eV": 1.64, "neighbours_there_Å": "O 2.12, O 2.23, O 2.26, O 2.41, O 2.49", "guest_moves_Å": 3.5, "film's_largest_move_Å": 1.7}, {"top_eV": 1.94, "neighbours_at_the_top_Å": "O 2.13, O 2.16, O 2.22, O 2.31, O 2.48, La 3.05", "next_site_eV": 1.71, "neighbours_there_Å": "O 2.10, O 2.17, O 2.19, O 2.29", "guest_moves_Å": 0.8, "film's_largest_move_Å": 1.6, "lesser_sites_passed": 1}, {"top_eV": 2.27, "neighbours_at_the_top_Å": "O 2.15, O 2.22, O 2.26, O 2.40, O 2.50, La 3.36", "next_site_eV": 1.24, "neighbours_there_Å": "O 2.21, O 2.32, O 2.34, O 2.39, O 2.48", "guest_moves_Å": 1.9, "film's_largest_move_Å": 2.0, "lesser_sites_passed": 1}], "film's_bonds_changed_at_the_end": {"broken": {"Al–O": 1, "La–O": 11}, "made": {"La–O": 10}}, "lasting_change_in_the_film_eV": 1.87}}, "cell 2": {"search": "10 paths that a learned potential proposed, 435 pulls and 21 bands met 174 sites and 62 converged saddles, in 21,796 force calls, of which the last 4,910 gained little or nothing. It had gone on from a lower site that was found after it first ended.", "barrier_eV": {"r²SCAN": 2.95, "r²SCAN+rVV10": 2.93, "PBEsol": 2.72, "HSE06": 2.94, "DD-PBE0": 2.97}, "r²SCAN": {"lowest_site": {"film's_bonds_changed": {"broken": {"Al–O": 4, "La–O": 11}, "made": {"Al–O": 5, "La–O": 16}}, "neighbours_Å": "O 2.09, O 2.14, O 2.15, O 2.24", "guest's_Bader_charge_e": 1.25, "cell's_moment_μB": 0, "film's_strain_energy_eV": 2.92, "atoms_within_3.6_Å_of_the_guest_xyz": "O -2.04 0.02 -0.48; O 0.89 -0.54 1.87; O 1.68 -0.23 -1.32; O 1.07 1.96 0.19; Al 2.81 -1.36 -0.67; Al 1.33 -2.22 1.90; O -1.06 2.73 1.58; O 2.12 -2.60 0.35; La -0.42 0.79 3.31; Al 0.24 3.41 0.58; La 1.75 2.16 -2.16; Al -3.35 -1.10 -0.09; La -2.02 0.00 -2.94"}, "highest_top": {"distance_from_the_lowest_site_Å": 2.0, "film's_bonds_changed_since_then": {"broken": {"Al–O": 5, "La–O": 14}, "made": {"Al–O": 3, "La–O": 13}}, "neighbours_Å": "O 2.17, O 2.19, O 2.25, O 2.29, O 2.40, La 2.95", "guest's_Bader_charge_e": 1.23, "cell's_moment_μB": 0, "film's_strain_energy_eV": 3.71, "atoms_within_3.6_Å_of_the_guest_xyz": "O -1.71 -1.18 0.64; O 1.71 -1.38 -0.10; O 0.49 0.00 -2.20; O 0.86 2.10 0.27; O -1.66 1.58 -0.71; Al 1.12 1.64 1.97; O 1.86 0.05 2.19; Al -0.42 2.79 -0.85; La -1.44 -1.76 -1.88; Al 1.89 -1.65 1.60; O -0.42 1.24 2.74; La 2.73 0.92 -1.49; La -2.99 0.84 1.30"}, "hops": [{"top_eV": 0.72, "neighbours_at_the_top_Å": "O 2.11, O 2.12, O 2.14, O 2.26", "next_site_eV": 0.12, "neighbours_there_Å": "O 2.11, O 2.12, O 2.15, O 2.26", "guest_moves_Å": 0.3, "film's_largest_move_Å": 2.0, "lesser_sites_passed": 1}, {"top_eV": 2.95, "neighbours_at_the_top_Å": "O 2.17, O 2.19, O 2.25, O 2.29, O 2.40, La 2.95", "next_site_eV": 1.8, "neighbours_there_Å": "O 2.16, O 2.21, O 2.22, O 2.26, O 2.39, La 2.95", "guest_moves_Å": 2.0, "film's_largest_move_Å": 2.1, "lesser_sites_passed": 8}, {"top_eV": 2.59, "neighbours_at_the_top_Å": "O 2.04, O 2.21, O 2.28, La 3.09", "next_site_eV": 0.94, "neighbours_there_Å": "O 2.12, O 2.15, O 2.19, O 2.39", "guest_moves_Å": 4.2, "film's_largest_move_Å": 2.2, "lesser_sites_passed": 3}, {"top_eV": 1.57, "neighbours_at_the_top_Å": "O 2.12, O 2.14, O 2.22, O 2.32", "next_site_eV": 0.52, "neighbours_there_Å": "O 2.13, O 2.19, O 2.31, O 2.31, O 2.46", "guest_moves_Å": 0.8, "film's_largest_move_Å": 3.0, "lesser_sites_passed": 2}, {"top_eV": 2.75, "neighbours_at_the_top_Å": "O 2.06, O 2.13, O 2.21, O 2.48, La 2.93", "next_site_eV": 0.7, "neighbours_there_Å": "O 2.15, O 2.15, O 2.18, O 2.25", "guest_moves_Å": 4.4, "film's_largest_move_Å": 1.4, "lesser_sites_passed": 1}, {"top_eV": 2.48, "neighbours_at_the_top_Å": "O 2.11, O 2.14, O 2.17, O 2.52, La 3.46", "next_site_eV": 2.39, "neighbours_there_Å": "O 2.15, O 2.19, O 2.22, O 2.28, O 2.61", "guest_moves_Å": 2.2, "film's_largest_move_Å": 0.6}], "film's_bonds_changed_at_the_end": {"broken": {"Al–O": 6, "La–O": 11}, "made": {"Al–O": 5, "La–O": 8}}, "lasting_change_in_the_film_eV": -0.57}}}, "doubts": ["Some of these results are doubtful; see the notes after them."], "notes_on_the_results": {"doubts": ["In cell 1 the guest leaves the film damaged, so a lower way probably exists, which may be a collective one.", "In the single step over the highest top in cell 2, one of the film's atoms moves 1.5 Å, and the guest only 0.2 Å. That may be what frees the guest, or a lower chain may avoid it."]}, "run_times": ["further relaxations at one charge, in r²SCAN at the searches' cutoff, in our DFT code, 2 runs (106 atoms): 69 to 77 s each on one H100.", "a stretch of the search for hops, in r²SCAN at the searches' cutoff, in our DFT code, 8 runs (106 atoms): 327 to 1,000 s each on one H100.", "searches for saddles and their ends with a learned potential, and not DFT, 8 runs (106 atoms): 160 to 492 s each on one shared H100.", "saddles from proposed paths, in r²SCAN at the searches' cutoff, in our DFT code, 4 runs (106 atoms): 74 to 103 s each on one H100.", "relaxations of the film with the guest taken out, in r²SCAN at the searches' cutoff, in our DFT code, 4 runs (105 atoms): 546 to 653 s each on 4 vCPUs (AMD EPYC 9755).", "single points in r²SCAN, with the search for lower states, in our DFT code, 10 runs (105 to 106 atoms): 142 to 518 s each on 8 vCPUs (AMD EPYC 9755).", "single points in r²SCAN, then r²SCAN+rVV10, then PBEsol, with the search for lower states, in our DFT code, 6 runs (106 atoms): 95 to 150 s each on 8 vCPUs (AMD EPYC 9755).", "single points in HSE06, then DD-PBE0, with the search for lower states, in our DFT code, 6 runs (106 atoms): 15 to 26 s each on one H100.", "bands that could complete a lower chain, in r²SCAN at the searches' cutoff, in our DFT code, 2 runs (106 atoms): 46 to 47 s each on one H100."]}